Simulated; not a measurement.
{"formula": "Na2Cu2PuSe4", "space_group": "C2/m", "property": "electric field gradients and quadrupole couplings", "method": {"name": "r²SCAN", "program": "dft", "known_error": "In our tests on 74 crystals, none a known magnet or with a U, 83 quadrupole couplings lay typically 10% from the measured ones, but small ones can be far off, and in four salts with nearly degenerate d orbitals Fe's Mössbauer splittings were mostly 1.6 to 3 times too large."}, "notes": ["The gradients are for atoms at rest. Vzz is the tensor's principal value of largest size. A coupling is the size of eQVzz/h, for the isotope's tabulated quadrupole moment Q (Stone, IAEA, INDC(NDS)-0833, 2021). A site's number counts its element's sites in the structure's order.", "Spin–orbit coupling is left out, which can move the gradients at and beside Pu. In our tests it moved some heavy elements' by next to nothing, and Bi's in Bi₂Se₃ by over half.", "The gradients are those of the magnetic state, whose order, uneven filling of the orbitals or slight distortion can give a site a gradient or an asymmetry that the structure's symmetry forbids. Where it makes a site's atoms differ, the largest is given. An NQR line leaves out the hyperfine field of that order, which would split it.", "The remaining notes are on the crystal's structure and ground state.", "A partly filled 5f shell has several states in r²SCAN, and a calculation can end in one that is up to 0.1 eV per atom above the lowest, with another gap and another ranking of the magnetic orders.", "r²SCAN puts the filled 5f levels of plutonium too high and the empty ones too low, which can close a gap.", "r²SCAN can give a metal moments that are too large, or that the real one lacks, and can choose the wrong order."], "caution": "Some of these results are doubtful; see the notes after them.", "values": {"sites": {"Na": {"Vzz_1e21_V_per_m2": 0.32, "asymmetry": 0.64, "isotope": "23Na", "quadrupole_coupling_size_MHz": 0.815, "highest_NQR_line_MHz": 0.434}, "Cu": {"Vzz_1e21_V_per_m2": 1.14, "asymmetry": 0.67, "Vzz_axis": "towards a neighbouring Se", "isotope": "63Cu", "quadrupole_coupling_size_MHz": 6.09, "highest_NQR_line_MHz": 3.27}, "Pu": {"Vzz_1e21_V_per_m2": null}, "Se1": {"Vzz_1e21_V_per_m2": -11.5, "asymmetry": 0.24}, "Se2": {"Vzz_1e21_V_per_m2": 9.83, "asymmetry": 0.25}}}, "structure": {"cell": {"a": 14.504, "b": 3.98, "c": 7.535, "beta": 112.41}, "sites": [["Na", "4i", 0.1324, 0, 0.5617], ["Cu", "4i", 0.3135, 0, 0.0021], ["Pu", "2a", 0, 0, 0], ["Se", "4i", 0.211, 0, 0.2071], ["Se", "4i", 0.4819, 0, 0.2533]], "relaxed_in": "r²SCAN", "starting_structure": "a calculated one from the Open Quantum Materials Database"}, "ground_state": {"method": "r²SCAN", "program": "dft", "energy_above_hull_meV_per_atom": 0, "magnetic_order": "antiferromagnetic"}, "notes_on_the_results": {"notes": ["In 10²¹ V/m², Vzz comes out as +7.88 (asymmetry 0.16) at Pu. That isn't given as a value, since the f shell may be partly filled, and this calculation can't be relied on for which of its orbitals are filled.", "By Löwdin's projections, Cu's d orbitals hold 9.77 electrons, and dxy + dx²−y² − (dxz + dyz)/2 − dz² is +0.01, with z along the axis of Vzz. These counts move charge from anions to cations, so they compare only between sites with like neighbours, and to about 0.03 electron. A positive imbalance makes Vzz more positive, but uneven p orbitals, which aren't counted, often outweigh it.", "At Na, Se1 and Se2, a coarser mesh of k-points may change the gradient by up to a quarter, or by 0.04 × 10²¹ V/m² where it is small.", "The remaining notes are on the crystal's structure and ground state.", "The ground state's moments on plutonium are the spins alone, without the orbital moments that spin–orbit coupling brings. The real moments on plutonium, and their order, may be quite different, or they may vanish."]}, "run_times": {"this_property": ["r²SCAN single point with electric field gradients, 2 runs (18 atoms, spin-polarised): 5.4 min (240 k-points) and 11 min (480 k-points) on 16 vCPUs (Intel Xeon).", "r²SCAN single point (18 atoms, 240 k-points, spin-polarised): 4.7 min on 16 vCPUs (AMD EPYC).", "Together these used 5.6 vCPU-hours."]}}